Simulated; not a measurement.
{"formula": "KScO2", "space_group": "R-3m", "property": "point defect", "of": {"defect": "Pm on Sc's site"}, "method": {"name": "r²SCAN supercell at one k-point, searched from several starting structures in PBEsol, relaxed in VASP, given its energies by single points in our DFT code, corrected for its size, and set against HSE06's band edges, with the 4f electrons of Pm held in the core, as many as Pm³⁺ has", "program": "VASP 6.6.1 for the supercells' structures, with our DFT code for their energies, our DFT code for the band edges and the permittivity, and pydefect 0.10.1 for the correction", "known_error": "This sort of defect wasn't checked systematically, but donors' levels deeper than 0.1 eV were 0.4 eV from measured ones on average, and anion vacancies' 0.6 eV; any level at which the 4f shell of Pm gains or loses an electron is missing, and so is any charge that needs one; formation energies were 0.5 eV off for Schottky and Frenkel pairs, nearly all in halides, and a like calculation of neutral oxygen vacancies was 0.8 eV off. All those tests but the oxygen vacancies' had VASP's energies for the supercells, and not our DFT code's. The cells weren't relaxed again in our DFT code, which would usually change the energies only slightly."}, "notes": ["Charges from +2 to −2 were calculated, in a supercell of 64 atoms whose images lie 9.6 Å apart. There, at one mean-value k-point, away from Γ, VASP relaxed 15 defect structures with PBEsol, and then, with r²SCAN, the best at each charge that the defect held. A relaxation stops, often at its first step in the second functional, once it is predicted to gain under 4 meV more in the first or 8 meV in the second, and that gain is counted. One that runs out of steps may have up to 50 meV left. The size correction (after Kumagai and Oba) uses a static permittivity of 8.4 to 19.0 by axis.", "The 4f electrons of Pm are held in the core, so any band edge, level or trapping that they would bring is left out.", "O₂ is taken as no richer than at 1000 K and 1 bar, and all else is at 0 K.", "An electron that might trap itself beside it wasn't sought. Only the nearest neighbours are listed, so longer bonds may be left out. HSE06 often makes so wide a gap too narrow, by a few tenths of an eV or, in the widest, by over 2 eV, so levels may lie further from one edge or both than is given, and one just inside the true gap may be missed. The edges' error also passes into the formation energies of charged states, and of those with a shallow or localised carrier.", "The remaining notes are on the crystal's structure and ground state.", "The gap in r²SCAN is typically 20 to 30% too narrow, by our tests."], "caution": "Some of these results are doubtful; see the notes after them.", "values": {"host_band_gap_eV": 5.36, "stable_charges": [0], "transition_levels": [], "formation_energy_with_fermi_level_at_valence_band_top_eV": {"0": 0.82}, "formation_energy_with_fermi_level_in_mid_gap_eV": 0.82, "growth_for_these_energies": {"favours_the_defect": "most", "chemical_potentials_from_elements_at_0_K_eV": {"Pm": -7.57, "Sc": -8.17}, "in_equilibrium_with": ["solid KPmO₂ (structure by analogy)"]}}, "structure": {"cell": {"a": 3.213, "c": 18.314}, "sites": [["K", "3a", 0, 0, 0], ["Sc", "3b", 0, 0, 0.5], ["O", "6c", 0, 0, 0.226]], "relaxed_in": "r²SCAN", "starting_structure": "a calculated one from the Materials Project"}, "ground_state": {"method": "r²SCAN", "program": "our DFT code", "energy_above_hull_meV_per_atom": 0, "magnetic_order": "none"}, "notes_on_the_results": {"notes": ["Aligned by the mean electrostatic potential, HSE06's valence-band top lies 0.71 eV below r²SCAN's, and its conduction-band bottom 0.48 eV above r²SCAN's, whose gap is 4.18 eV with the supercell's settings. Unless it is said below, a deep level stays put while those edges move, so its depth changes by that edge's shift.", "The formation energies and levels are from single points in our DFT code with r²SCAN, at the same k-point, on the structures that VASP relaxed: the perfect cell's and the defect's at charges of +2 and 0, and also as the trapped hole distorts it. The elements' energies are our DFT code's too, as the chemical potentials are. The structures, the spins, the orbitals that decide which states count and the relaxation that follows a capture are VASP's. So are r²SCAN's own gap and band edges above, and the energy by which the perfect crystal traps a carrier, which therefore compares only roughly with the energies here. Our DFT code holds the 4f electrons of Pm in the core too, with an f projector that was set by agreement with VASP.", "At a charge of 0, it has 6 O at 2.30 Å, where Sc had 6 O at 2.15 Å. At a charge of +1 the defect has the localised hole. 37% of its orbital is on one O, with 35% on another O and 11% on one Pm, up to 4.5 Å away. The first O's 2 bonds to Sc, of 2.16 Å, lengthen by 0.12 Å, its bond to Pm, of 2.30 Å, shortens by 0.05 Å, and its 3 bonds to K, of 2.57 to 2.74 Å, change by between −0.02 and +0.03 Å.", "The following capture's numbers are only for information, and aren't settled, since the energy of one of its two charges isn't. At a charge of +1 the defect can capture an electron from the conduction-band bottom, which frees 4.84 eV. The atoms then move, by 1.3 amu^½ Å in mass-weighted distance, and give 0.78 eV to phonons, so the emission peaks at 4.05 eV. Of that relaxation, 0.39 eV is the correction for the cell's size, mostly for the ions' polarisation beyond it. The motion and its forces are only those within the cell. By the forces that set off that motion, the phonons' mean energy is 55 meV, and so the Huang–Rhys factor is 14. That makes the band 0.49 eV wide at half its height in the cold, and 0.55 eV at 300 K. The two states' parabolas cross 5.2 eV up, which is the classical barrier to capture without light. Any error in HSE06's gap passes into these energies.", "A hole traps itself beside it by 0.53 eV, and in the perfect crystal by 0.43 eV, both by VASP, so the defect hardly binds it, and the energy and levels at a charge of +1 aren't counted.", "These numbers aren't settled, and are only for information. With the Fermi level at the valence-band top, the formation energy came out at 1.93 eV at a charge of +2 and 0.29 eV at +1. A localised carrier's energy is from an orbital of the distorted cell without it, and moves with its band edge from r²SCAN to HSE06. Counted from the valence-band top, the runs put the level (+1/0) at 0.53 eV."]}, "run_times": {"this_property": ["Our DFT code, r²SCAN single point (4 atoms, 196 k-points): 2 s on 4 vCPUs (AMD EPYC).", "Our DFT code, HSE06 single point with band energies (4 atoms, 100 k-points, bands at 4 k-points): 77 s on 16 vCPUs (Intel Xeon).", "Our DFT code, r²SCAN single point with band energies (4 atoms, 432 k-points, bands at 4 k-points): 4 s on 4 vCPUs (AMD EPYC).", "Our DFT code, r²SCAN DFPT Γ-point phonons, permittivity and Born charges with their ground state (4 atoms, 196 k-points, further k-points of its own for the field's response): 13 s on 4 vCPUs (AMD EPYC).", "pydefect, finite-size charge corrections, 17 runs: 2 to 6 s each on 4 vCPUs (AMD EPYC), summing to 46 s.", "Our DFT code, r²SCAN single point, 3 runs (64 atoms, 1 k-point): from 14 s (charged cell) to 19 s on 16 vCPUs (Intel Xeon), summing to 47 s.", "Our DFT code, r²SCAN single point (64 atoms, 1 k-point): 16 s on 4 vCPUs (Intel Xeon).", "Our DFT code, r²SCAN single point with band energies (4 atoms, 432 k-points, bands at 26 k-points): 20 s on 4 vCPUs (Intel Xeon).", "Its runs, timed or not, include those on the perfect crystal, and any on an element, but not those behind its hull of competing phases."]}}